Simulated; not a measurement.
{"formula": "AgBiP2Se6", "space_group": "R-3", "property": "relaxed structure and ground state", "method": {"name": "rev-vdW-DF2", "program": "VASP 6.6.1", "in_general": "The crystal is relaxed with density functional theory in VASP, a plane-wave PAW code, using rev-vdW-DF2, a nonlocal van der Waals functional, with spin. DFT starts from a learned potential's guess (PET-MAD or PET-OMat) where that lies near the starting structure, and from the starting structure too where the guess goes far. A few collinear magnetic orders are tried wherever a moment survives, and the relaxation keeps the starting symmetry unless such an order lowers it. All this is at 0 K, for perfectly ordered crystals, without zero-point energy, spin–orbit coupling or a Hubbard U. VASP gives the energies, forces and stresses, and our own optimiser moves the atoms and the cell, with the stress corrected for the finite cutoff.", "caveats": ["Spin–orbit coupling, which is left out, may narrow or close this gap. In our tests on 266 insulators with bismuth, pooled over methods from PBE and r²SCAN to hybrids and G₀W₀, it took 0.45 eV off the gap in the median, and up to 1.7."]}, "structure": {"cell": {"a": 6.689, "c": 39.579}, "sites": [["Ag", "6c", 0, 0, 0.0964], ["Bi", "6c", 0, 0, 0.4116], ["P", "6c", 0, 0, 0.222], ["P", "6c", 0, 0, 0.2797], ["Se", "18f", 0.0087, 0.3838, 0.628], ["Se", "18f", 0.006, 0.6415, 0.8704]], "relaxed_in": "rev-vdW-DF2", "starting_structure": "a measured one from the Crystallography Open Database", "before_relaxation": {"space_group": "R-3", "cell": {"a": 6.652, "c": 39.615}, "sites": [["Ag", "6c", 0, 0, 0.0944], ["Bi", "6c", 0, 0, 0.412], ["P", "6c", 0, 0, 0.2221], ["P", "6c", 0, 0, 0.279], ["Se", "18f", 0.0012, 0.3761, 0.6278], ["Se", "18f", 0.0098, 0.6437, 0.8712]]}}, "values": {"volume_Å3_per_atom": 25.56, "density_g_per_cm3": 5.54, "formation_energy_eV_per_atom": -0.159, "band_gap_eV": 1.08, "least_direct_gap_eV": 1.19, "magnetic_order": "none"}, "measured": ["Measured at an unlisted temperature: a = 6.652 Å and c = 39.615 Å (Gave et al., Inorganic Chemistry, 2005; COD 4327327). The relaxed volume is 1.0% larger. In the measured cell, the relaxed fractional coordinates put every atom within 0.08 Å of its measured place."], "notes_on_the_results": {"notes": ["Relaxed AgBiP₂Se₆: space group R-3, 20 atoms in the primitive cell, 25.56 Å³ per atom, 5.54 g/cm³", "Neighbours: Ag has 6 Se (3 at 2.75 and 3 at 3.07 Å) [AgSe₆ octahedron, uneven bonds, angles 71 to 99°]. Bi has 6 Se (3 at 2.97 and 3 at 2.98 Å) [BiSe₆ octahedron, angles 78 to 95°]. P1 has 3 Se at 2.23 Å and 1 P at 2.29 Å. P2 has 3 Se at 2.22 Å and 1 P at 2.29 Å. Se1 has 1 P at 2.22 Å, 1 Bi at 2.98 Å and 1 Ag at 3.07 Å. Se2 has 1 P at 2.23 Å, 1 Ag at 2.75 Å and 1 Bi at 2.97 Å. The shortest Ag–Bi distance is 3.93 Å.", "The strongest bonds, judged by their lengths, form layers, and the shortest contact between those is Se–Se at 3.65 Å.", "DFT ends in this structure both from the starting structure and from a learned potential's guess.", "Formation energy: −0.159 eV per atom, from fcc Ag (space group Fm-3m), rhombohedral Bi (space group R-3m), black P (space group Cmce; measured enthalpies usually start from red P or else from white P, which lies higher) and trigonal Se (space group P3_121).", "Magnetism: no moments survive from a start with parallel spins.", "Band gap (rev-vdW-DF2): 1.08 eV, indirect, from a point near k = (0.17, 0.17, 0) to Γ. The least direct gap is 1.19 eV, at Γ. Spin–orbit coupling, which is left out, may narrow or close this gap. In our tests on 266 insulators with bismuth, pooled over methods from PBE and r²SCAN to hybrids and G₀W₀, it took 0.45 eV off the gap in the median, and up to 1.7. Here k is in the reciprocal axes of the conventional cell."]}, "run_times": {"this_calculation": ["VASP, rev-vdW-DF2 single point, 2 runs (20 atoms, 16 k-points, spin-polarised, light settings): 66 to 69 s each on 32 vCPUs.", "The learned potential PET-OMat, finite-difference Hessian to precondition DFT's relaxation, 3 runs (20 atoms): 9 to 13 s each on 4 vCPUs (AMD EPYC), summing to 31 s.", "VASP, rev-vdW-DF2 relaxation, 3 runs (20 atoms): from 3.4 min (16 k-points, 4 steps) to 7.3 min (16 k-points, 9 steps) on 32 vCPUs, summing to 14 min.", "VASP, rev-vdW-DF2 single point with band energies (20 atoms, 25 k-points, bands at 51 k-points): 5.1 min on 32 vCPUs (AMD EPYC).", "Together these used 12 vCPU-hours."]}}